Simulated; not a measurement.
{"formula": "ZnP", "space_group": "P-1", "property": "plasma frequency and Fermi velocity", "method": {"name": "r²SCAN", "program": "The DFT code and BoltzTraP2 26.3.1", "known_error": "In our tests on 28 metals, its plasma frequencies missed the measured ones by 13% in the median and were mostly too high, most of all in the magnets Fe and FeSn, at 1.7 and 2.6 times the measured."}, "caution": "Some of these results are doubtful; see the notes after them.", "structure": {"cell": {"a": 4.02, "b": 4.031, "c": 5.526, "alpha": 90.75, "beta": 107.4, "gamma": 119.54}, "sites": [["Zn", "2i", 0.0659, 0.2327, 0.2115], ["P", "2i", 0.449, 0.9145, 0.292]], "relaxed_in": "r²SCAN", "starting_structure": "a calculated one from the Alexandria database"}, "values": {"plasma_frequency_eV": null, "rms_fermi_velocity_1e5_m_per_s": null, "resistivity_times_mean_free_path_1e-16_ohm_m2": null}, "ground_state": {"method": "r²SCAN", "program": "dft", "energy_above_hull_meV_per_atom": 79, "magnetic_order": "none"}, "notes_on_the_results": {"notes": ["The sums over the Fermi surface are at 300 K, without spin–orbit coupling. The plasma frequency is Drude's, unscreened. All electrons are taken to have one mean free path λ, which isn't calculated. Correlations that make electrons heavier are left out. The figures below failed a check, so they are only a guide, and aren't given as values.", "The plasma frequency is 0.53 eV at 11° from c, 0.32 at 22° from [110] and 0.21 at 2° from [1−10], with a root mean square of 0.38. The root-mean-square velocity is 3.10 × 10⁵ m/s. On their own k-mesh, these sums have 0.010 states per eV and atom at the Fermi level.", "The resistivity times λ is 668 × 10⁻¹⁶ Ω m² at 13° from c, 1500 at 26° from [110] and 3000 at 3° from [1−10], with a harmonic mean of 1200. A product of over 999 isn't given as a value, since it is only rough, and the k-mesh's noise can make it far too low.", "With under 0.02 states per eV and atom at the Fermi level the sums are unsure, since the k-meshes may miss or misjudge such small pockets of carriers.", "These figures aren't settled: between the two densest k-meshes that were used, the lowest, the middle and the highest plasma frequency differ by 0.01, 0.03 and 0.06 eV, and their root mean square by 11%.", "These figures fail our check of the slopes at some points, where the interpolated ones are about 14% too shallow.", "The remaining notes are on the crystal's structure and ground state.", "Another structure of this formula, one built by analogy in space group Pbca, lies 37 meV per atom below the crystal.", "The ground state's bands, in r²SCAN, touch or overlap only slightly, and that functional can close a real gap."]}, "run_times": {"this_property": ["r²SCAN single point with band energies, 4 runs (4 atoms, 320 k-points): from 9 s (bands at 320 k-points) to 19 s (bands at 506 k-points) on 4 vCPUs, summing to 60 s.", "r²SCAN single point with band energies, 9 runs (4 atoms, 320 k-points): from 6 s (bands at 1,442 k-points) to 12 s (bands at 2,117 k-points) on 16 vCPUs (AMD EPYC), summing to 86 s.", "BoltzTraP2, band interpolation and Boltzmann transport, 2 runs (4 atoms): 4 s (2 bands, 506 irreducible k-points) and 8 s (3 bands, 1,442 irreducible k-points) on 4 vCPUs (Intel Xeon).", "BoltzTraP2, band interpolation and Boltzmann transport, 2 runs (4 atoms, 3 bands): 36 s (4,233 irreducible k-points) and 7.2 min (12,524 irreducible k-points) on 32 vCPUs.", "Together these used 4.6 vCPU-hours."]}}